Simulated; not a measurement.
{"formula": "RbNaTl4", "space_group": "P6/mmm", "property": "electric field gradients and quadrupole couplings", "method": {"name": "r²SCAN", "program": "dft", "known_error": "In our tests on 74 crystals, 83 quadrupole couplings of various elements lay typically 10% from the measured ones, and within 25% four times in five, though small ones can be far off."}, "notes": ["The gradients are for atoms at rest. Vzz is the tensor's principal value of largest size. A coupling is the size of eQVzz/h, for the isotope's tabulated quadrupole moment Q (Stone, IAEA, INDC(NDS)-0833, 2021).", "Spin–orbit coupling is left out, which can move the gradients at and beside Tl. In our tests it moved some heavy elements' by next to nothing, and Bi's in Bi₂Se₃ by over half.", "We haven't compared a gradient at Tl with measurement, so the known error doesn't cover it."], "caution": "Some of these results are doubtful; see the notes after them.", "values": {"sites": {"Rb": {"Vzz_1e21_V_per_m2": -0.95, "asymmetry": 0.0, "isotope": "87Rb", "quadrupole_coupling_size_MHz": 3.07, "highest_NQR_line_MHz": 1.53}, "Na": {"Vzz_1e21_V_per_m2": 0.22, "asymmetry": 0.0, "Vzz_axis": "along c", "isotope": "23Na", "quadrupole_coupling_size_MHz": 0.558, "highest_NQR_line_MHz": 0.279}, "Tl": {"Vzz_1e21_V_per_m2": 17.2, "asymmetry": 0.0}}}, "structure": {"cell": {"a": 5.258, "c": 8.615}, "sites": [["Rb", "1a", 0, 0, 0], ["Na", "1b", 0, 0, 0.5], ["Tl", "4h", "1/3", "2/3", 0.3059]], "relaxed_in": "r²SCAN", "starting_structure": "a calculated one from the Alexandria database"}, "ground_state": {"method": "r²SCAN", "program": "dft", "energy_above_hull_meV_per_atom": 9, "magnetic_order": "none"}, "notes_on_the_results": {"notes": ["At Rb and Tl, a coarser mesh of k-points may change the gradient by up to a quarter, or by 0.04 × 10²¹ V/m² where it is small.", "The remaining notes are on the crystal's structure and ground state.", "Spin–orbit coupling takes the ground state's density of states at the Fermi level from 0.47 to 0.37 per eV per atom."]}, "run_times": {"this_property": ["r²SCAN single point with electric field gradients (6 atoms, 2,560 k-points): 13 s on 16 vCPUs (Intel Xeon).", "r²SCAN single point with electric field gradients (6 atoms, 1,152 k-points): 15 s on 4 vCPUs (Intel Xeon).", "Together these used 4.5 vCPU-minutes."]}}